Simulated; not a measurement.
{"material": "TaSn₂ on Si(001)", "family": "metallic compounds on silicon and germanium", "design": {"semiconductor": "Si", "face": "(001)", "contact": "TaSn2"}, "name": "TaSn₂ on Si(001)", "semiconductor": "Si", "semiconductor_face": "(001)", "contact": "TaSn2", "contact_structure": "relaxed from COD 1527604", "contact_space_group": "Fddd", "spin": "none, so any magnetic order is left out", "terminating_element": null, "segregated_element": null, "method": "Periodic cells of alternating semiconductor and contact, each with two interfaces and its own orientation of the contact, which takes the strain. The learned potential PET-MAD chose each cell's endings and arrangement. Our DFT code then relaxed all but the semiconductor's middle in r²SCAN (PAW, 480 eV). A barrier joins r²SCAN's Fermi level to the bulk's HSE06 band edges through the electrostatic potential in that middle, with spin–orbit coupling in the valence edge. It and the interface energy are means of the cell's two interfaces. The interface energy is against the bulk semiconductor and the strained contact, whose strain energy is the learned potential's, at the chemical potentials given, and against the pure element for any added atoms. A relaxation has settled once its forces are under 0.12 eV/Å and the next step promises under 0.03 eV, or once they are under 0.35 eV/Å and two steps have gained under 0.03 eV.", "check_against_measurements": {"summary": "This method failed its comparison with measurements on such contacts. Against published barriers of 12 compound contacts on Si and Ge, half of them sputtered nitrides and most with one reading, it was 0.30 eV off (root mean square). The difference between two contacts was 0.36 eV off, which is worse than the 0.26 eV of predicting none, and had the right sign in only 7 of 18 pairs that differ by 0.2 eV or more. Three of the nitrides, including the worst miss, had an amorphous layer at the interface, which the calculation lacks, but it fails without them too. SiGe and interface energies are unchecked. So these values are this method's, and aren't known to be a real contact's.", "properties": {}}, "notes": ["with one cell, the barrier is that of the arrangement found, and another search could give a different one", "every interface is clean and at 0 K; the search lets the outer 3 to 4 Å of each crystal mix, which for a reactive metal can take up most or all of the contact, as that may be only 11 Å thick", "the search is short and can miss the lowest arrangement, and the barriers have no image lowering or band bending", "the k-mesh is shifted to leave out the zone's centre, so states at a band's very edge aren't sampled; a negative barrier means that the Fermi level lies in the band, and its size is rough", "VASP supplied the band edges' small steps from the k-mesh to the true extrema, and the spin–orbit shift"], "electron_barrier_eV": 0.56, "hole_barrier_eV": 0.56, "hse06_band_gap_eV": 1.12, "interface_energy_J_per_m2": 0.96, "values_are": "means over the cells", "cells_without_a_result": 0, "barrier_standard_error_eV": 0.16, "barrier_standard_error_is": "from the difference between a cell's two interfaces", "chemical_potentials_against_the_elements_eV": {"Si": 0.0, "Ta": -0.11, "Sn": -0.06}, "cells": [{"contact_face": "(011)", "contact_strains_percent": [0.7, -4.1], "area_angstrom2": 59.2, "formula": "Si68Sn28Ta12", "electron_barrier_eV": 0.56, "hole_barrier_eV": 0.56, "interface_energy_J_per_m2": 0.96, "rough_electron_barriers_at_the_semiconductors_upper_and_lower_faces_from_the_field_in_its_middle_eV": [0.72, 0.39], "k_mesh": [6, 4, 1], "largest_force_eV_per_angstrom": 0.088, "relaxation_settled": true, "thickest_mixed_layer_angstrom": 0.0, "contact_atoms": 40, "contact_atoms_over_3.6_angstrom_from_the_semiconductors": 30, "structure_from_the_learned_potential": {"lattice_angstrom": [[3.846, 3.846, 0.0], [-7.693, 7.693, 0.0], [-0.1, -2.84, 38.806]], "species": ["Sn", "Sn", "Ta", "Ta", "Sn", "Sn", "Sn", "Ta", "Sn", "Ta", "Sn", "Sn", "Si", "Si", "Si", "Si", "Si", "Si", "Si", "Si", "Si", "Si", "Si", "Si", "Si", "Si", "Si", "Si", "Si", "Si", "Si", "Si", "Si", "Si", "Si", "Si", "Si", "Si", "Si", "Si", "Si", "Si", "Si", "Si", "Si", "Si", "Si", "Si", "Si", "Si", "Si", "Si", "Si", "Si", "Si", "Si", "Si", "Si", "Si", "Si", "Si", "Si", "Si", "Si", "Si", "Si", "Si", "Si", "Si", "Si", "Si", "Si", "Si", "Si", "Si", "Si", "Si", "Si", "Si", "Si", "Sn", "Sn", "Sn", "Sn", "Sn", "Sn", "Ta", "Ta", "Sn", "Sn", "Sn", "Sn", "Ta", "Ta", "Sn", "Sn", "Sn", "Sn", "Ta", "Ta", "Sn", "Sn", "Sn", "Sn", "Ta", "Ta", "Sn", "Sn"], "cartesian_positions_angstrom": [[-3.726, 10.266, -16.089], [-2.902, 3.486, -15.978], [-6.275, 8.96, -15.66], [-1.512, 5.984, -15.492], [0.586, 3.983, -15.39], [-4.224, 6.793, -15.296], [-0.84, 1.499, -13.925], [-6.288, 7.286, -13.459], [-2.02, 8.15, -13.45], [0.272, 5.957, -13.246], [-5.141, 9.953, -13.186], [-1.925, 4.349, -13.09], [-4.185, 7.655, -11.744], [0.541, 3.801, -11.729], [-0.157, 7.765, -11.488], [-7.43, 7.662, -11.295], [0.094, 5.715, -10.301], [-3.891, 5.851, -10.223], [0.009, 2.026, -10.199], [-3.916, 9.487, -10.154], [-1.892, 5.764, -8.944], [-1.906, 1.987, -8.853], [-1.954, 9.58, -8.833], [1.896, 1.927, -8.783], [-1.898, 7.654, -7.501], [-1.924, 3.889, -7.497], [1.934, 3.887, -7.486], [-5.796, 7.67, -7.468], [-0.009, 0.0, -6.106], [0.001, 3.86, -6.13], [0.008, 7.694, -6.123], [-3.84, 7.68, -6.137], [0.0, 1.923, -4.76], [0.0, 5.77, -4.76], [-3.846, 5.77, -4.76], [-3.846, 9.616, -4.76], [-5.77, 5.77, -3.4], [1.923, 1.923, -3.4], [-1.923, 1.923, -3.4], [-1.923, 5.77, -3.4], [-5.77, 7.693, -2.04], [1.923, 3.846, -2.04], [-1.923, 3.846, -2.04], [-1.923, 7.693, -2.04], [0.0, 7.693, -0.68], [-3.846, 7.693, -0.68], [0.0, 0.0, -0.68], [0.0, 3.846, -0.68], [-3.846, 5.77, 0.68], [-3.846, 9.616, 0.68], [0.0, 1.923, 0.68], [0.0, 5.77, 0.68], [-1.923, 1.923, 2.04], [-1.923, 5.77, 2.04], [-1.923, 9.616, 2.04], [-5.77, 9.616, 2.04], [-1.923, 3.846, 3.4], [-1.923, 7.693, 3.4], [-5.77, 7.693, 3.4], [1.923, 3.846, 3.4], [0.0, 0.0, 4.76], [0.0, 3.846, 4.76], [-3.846, 3.846, 4.76], [-3.846, 7.693, 4.76], [-0.06, 1.912, 6.09], [-0.03, 5.776, 6.156], [-3.789, 5.771, 6.12], [-3.824, 9.617, 6.132], [1.863, 1.909, 7.391], [-5.685, 5.782, 7.471], [1.898, 5.735, 7.507], [-1.93, 5.808, 7.592], [-5.726, 7.731, 8.793], [1.856, 3.748, 8.829], [-1.9, 3.8, 8.878], [-1.893, 7.802, 8.973], [-3.828, 10.93, 9.956], [-3.885, 8.465, 10.159], [-3.771, 3.848, 10.279], [-0.022, 3.599, 10.28], [-0.36, 1.309, 11.741], [-3.206, 5.786, 11.972], [-0.087, 5.647, 11.979], [-5.036, 8.597, 12.596], [-2.271, 7.954, 14.151], [0.315, 3.133, 14.112], [1.929, 5.362, 14.214], [-4.623, 6.375, 14.376], [-3.656, 10.907, 14.522], [-2.702, 4.217, 14.704], [-0.216, 5.669, 16.18], [-5.029, 8.55, 16.204], [-2.921, 6.457, 16.554], [1.882, 3.594, 16.491], [-0.636, 2.222, 16.939], [-1.578, 8.987, 17.036], [-2.562, 4.15, 18.348], [-3.522, 10.93, 18.295], [-1.221, 6.655, 18.798], [1.663, 1.902, 18.753], [-3.946, 7.5, 19.118], [0.832, 4.599, 19.113], [-0.576, 2.142, 20.605], [-1.487, 8.888, 20.598], [0.575, 6.804, 20.986], [-6.171, 7.783, 20.896], [-4.829, 10.281, 21.358], [-1.922, 5.446, 21.43]]}, "structure_relaxed_in_r2scan": {"lattice_angstrom": [[3.846, 3.846, 0.0], [-7.693, 7.693, 0.0], [-0.072, -2.902, 38.862]], "species": ["Sn", "Sn", "Ta", "Ta", "Sn", "Sn", "Sn", "Ta", "Sn", "Ta", "Sn", "Sn", "Si", "Si", "Si", "Si", "Si", "Si", "Si", "Si", "Si", "Si", "Si", "Si", "Si", "Si", "Si", "Si", "Si", "Si", "Si", "Si", "Si", "Si", "Si", "Si", "Si", "Si", "Si", "Si", "Si", "Si", "Si", "Si", "Si", "Si", "Si", "Si", "Si", "Si", "Si", "Si", "Si", "Si", "Si", "Si", "Si", "Si", "Si", "Si", "Si", "Si", "Si", "Si", "Si", "Si", "Si", "Si", "Si", "Si", "Si", "Si", "Si", "Si", "Si", "Si", "Si", "Si", "Si", "Si", "Sn", "Sn", "Sn", "Sn", "Sn", "Sn", "Ta", "Ta", "Sn", "Sn", "Sn", "Sn", "Ta", "Ta", "Sn", "Sn", "Sn", "Sn", "Ta", "Ta", "Sn", "Sn", "Sn", "Sn", "Ta", "Ta", "Sn", "Sn"], "cartesian_positions_angstrom": [[-3.74, 10.311, -16.125], [-2.876, 3.521, -16.02], [-6.261, 8.984, -15.65], [-1.474, 6.02, -15.475], [0.577, 3.99, -15.413], [-4.233, 6.749, -15.261], [-0.833, 1.518, -13.924], [-6.33, 7.312, -13.464], [-2.031, 8.164, -13.424], [0.307, 5.928, -13.214], [-5.119, 9.966, -13.204], [-1.972, 4.412, -13.116], [-4.169, 7.652, -11.739], [0.581, 3.793, -11.745], [-0.202, 7.75, -11.462], [-7.442, 7.649, -11.283], [0.076, 5.703, -10.295], [-3.885, 5.853, -10.209], [0.002, 2.024, -10.202], [-3.898, 9.471, -10.144], [-1.895, 5.756, -8.928], [-1.914, 1.98, -8.85], [-1.948, 9.572, -8.813], [1.901, 1.918, -8.788], [-1.895, 7.647, -7.49], [-1.927, 3.88, -7.487], [1.935, 3.877, -7.486], [-5.8, 7.668, -7.464], [-0.011, -0.002, -6.103], [0.004, 3.856, -6.13], [0.008, 7.693, -6.115], [-3.843, 7.682, -6.136], [0.0, 1.923, -4.76], [0.0, 5.77, -4.76], [-3.846, 5.77, -4.76], [-3.846, 9.616, -4.76], [-5.77, 5.77, -3.4], [1.923, 1.923, -3.4], [-1.923, 1.923, -3.4], [-1.923, 5.77, -3.4], [-5.77, 7.693, -2.04], [1.923, 3.846, -2.04], [-1.923, 3.846, -2.04], [-1.923, 7.693, -2.04], [0.0, 7.693, -0.68], [-3.846, 7.693, -0.68], [0.0, 0.0, -0.68], [0.0, 3.846, -0.68], [-3.846, 5.77, 0.68], [-3.846, 9.616, 0.68], [0.0, 1.923, 0.68], [0.0, 5.77, 0.68], [-1.923, 1.923, 2.04], [-1.923, 5.77, 2.04], [-1.923, 9.616, 2.04], [-5.77, 9.616, 2.04], [-1.923, 3.846, 3.4], [-1.923, 7.693, 3.4], [-5.77, 7.693, 3.4], [1.923, 3.846, 3.4], [0.0, 0.0, 4.76], [0.0, 3.846, 4.76], [-3.846, 3.846, 4.76], [-3.846, 7.693, 4.76], [-0.072, 1.916, 6.08], [-0.032, 5.778, 6.151], [-3.793, 5.768, 6.114], [-3.825, 9.621, 6.131], [1.85, 1.925, 7.366], [-5.687, 5.787, 7.465], [1.89, 5.746, 7.501], [-1.932, 5.807, 7.58], [-5.727, 7.754, 8.756], [1.85, 3.761, 8.805], [-1.908, 3.81, 8.871], [-1.901, 7.795, 8.956], [-3.827, 10.955, 9.923], [-3.885, 8.521, 10.086], [-3.784, 3.814, 10.267], [-0.025, 3.603, 10.263], [-0.388, 1.312, 11.723], [-3.161, 5.666, 12.037], [-0.067, 5.623, 11.999], [-5.127, 8.276, 12.402], [-2.376, 7.971, 14.135], [0.438, 3.05, 14.115], [1.981, 5.369, 14.239], [-4.674, 6.363, 14.375], [-3.583, 11.034, 14.705], [-2.678, 4.206, 14.723], [-0.224, 5.654, 16.202], [-5.008, 8.567, 16.241], [-2.931, 6.439, 16.57], [1.887, 3.619, 16.538], [-0.62, 2.238, 16.992], [-1.582, 8.971, 17.043], [-2.546, 4.145, 18.396], [-3.489, 10.912, 18.324], [-1.202, 6.651, 18.828], [1.697, 1.891, 18.805], [-3.927, 7.497, 19.16], [0.844, 4.602, 19.17], [-0.547, 2.141, 20.651], [-1.461, 8.876, 20.645], [0.594, 6.807, 21.055], [-6.145, 7.776, 20.942], [-4.816, 10.282, 21.421], [-1.917, 5.468, 21.482]]}}], "run_times": ["structure search with the learned potential PET-MAD (108 atoms): 465 s on 16 vCPUs (AMD EPYC).", "r²SCAN relaxation in our DFT code (108 atoms): 152 s on 16 vCPUs (Intel Xeon).", "r²SCAN single point in our DFT code (108 atoms): 498 s on 16 vCPUs (AMD EPYC)."]}